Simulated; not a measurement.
{"formula": "ThRhSb", "space_group": "F-43m", "property": "electronic permittivity and Born charges", "method": {"name": "HSE06 perturbation theory, with the ions held, on the structure from r²SCAN+rVV10", "program": "dft", "known_error": "In our tests of HSE06 on 19 crystals without moments, the electronic permittivity was typically 2% from the measured one, and at worst 35% too low."}, "notes": ["The indices and the reflectance, at normal incidence, hold well below the gap and above the vibrations, and the polarisability is by Clausius and Mossotti's relation.", "The structure's stability wasn't tested in HSE06.", "The values leave out spin–orbit coupling.", "The remaining notes are on the crystal's structure and ground state.", "Without spin–orbit coupling, a narrow gap in r²SCAN+rVV10 of a compound of Sb, Te, Hg or Tl can be too wide as well as too narrow."], "caution": "Some of these results are doubtful; see the notes after them.", "values": {"electronic_permittivity": 16.0, "refractive_index": 4.0, "principal_refractive_indices": [3.998, 3.998, 3.998], "birefringence": 0.0, "reflectance_below_the_gap": 0.36, "electronic_polarisability_Å3_per_formula_unit": 14.8, "electronic_permittivity_tensor": [[16.0, 0, 0], [0, 16.0, 0], [0, 0, 16.0]], "born_charges_e": [{"site": "Th", "mean": 3.5}, {"site": "Rh", "mean": -3.63}, {"site": "Sb", "mean": 0.13}]}, "structure": {"cell": {"a": 6.679}, "sites": [["Th", "4a", 0, 0, 0], ["Rh", "4c", 0.25, 0.25, 0.25], ["Sb", "4b", 0.5, 0.5, 0.5]], "relaxed_in": "r²SCAN+rVV10", "starting_structure": "a calculated one from the Materials Project"}, "ground_state": {"method": "r²SCAN+rVV10", "program": "dft", "energy_above_hull_meV_per_atom": 0, "magnetic_order": "none"}, "notes_on_the_results": {"notes": ["Where the gap without exact exchange is narrow or closed, as it is here, HSE06's electronic permittivity can be far off."]}, "run_times": {"this_property": ["HSE06 single point (3 atoms, 5×5×5 k-mesh): 9 s on 16 vCPUs (AMD EPYC).", "HSE06 DFPT permittivity and Born charges with their ground state (3 atoms, 5×5×5 k-mesh, further k-points of its own for the field's response): 38 s on 16 vCPUs (AMD EPYC).", "Together these used 13 vCPU-minutes."]}}